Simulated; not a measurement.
{"formula": "Al", "space_group": "Fm-3m", "property": "sound speeds, the Debye temperature, and rough estimates of the thermal conductivity", "method": {"name": "Christoffel's equation for sound, starting from the crystal as relaxed in SCAN", "program": "VASP 6.6.1", "run_in": "SCAN", "by_quantity": ["Debye temperature, longitudinal speed of sound, transverse speed of sound: SCAN, from the elastic constants"], "in_general": "The elastic constants, from strained cells in the ground state's own method, give the speeds and the Debye temperature. Cahill's model gives the conductivity of a glass, and Slack's formula a rough one for the crystal, with no scattering calculated and the anharmonicity guessed from Poisson's ratio. In our test on 51 measured crystals, with r²SCAN's elastic constants, Slack's was typically off by a factor of 2.6, either way. The ground state's own program gives the stresses. Our own scripts fit the elastic constants to them, and apply the published formulas."}, "values": {"longitudinal_sound_speed_of_a_polycrystal_in_km/s": 6.28, "shear_sound_speed_of_a_polycrystal_in_km/s": 2.82, "Debye_mean_of_the_sound_speeds_in_km/s": 3.19, "highest_sound_speed_in_any_direction_in_km/s": 6.3, "lowest_sound_speed_in_any_direction_in_km/s": 2.8, "acoustic_impedance_of_a_polycrystal_in_MRayl": 17.5, "Debye_temperature_from_the_elastic_constants_in_K": 376, "least_lattice_thermal_conductivity_at_300_K_by_Cahill's_model_in_W/(m_K)": 0.9, "lattice_thermal_conductivity_at_300_K_by_Slack's_formula_in_W/(m_K)": null}, "structure": {"cell": {"a": 4.004}, "sites": [["Al", "4a", 0, 0, 0]], "relaxed_in": "SCAN", "starting_structure": "a measured one from the Crystallography Open Database"}, "notes_on_the_results": {"notes": ["Sound, from the elastic constants by VASP's SCAN: in a polycrystal 6.28 km/s lengthwise and 2.82 in shear, from a bulk modulus of 80.4 GPa, a shear modulus of 22.3 GPa and a density of 2.79 g/cm³. Its acoustic impedance is 17.5 MRayl.", "The three waves' speeds in km/s are 6.30, 2.80 and 2.80 along a. Over all directions they range from 2.80 to 6.30.", "Debye temperature: 376 K, from a mean speed of 3.19 km/s, which is over the single crystal's directions and weights the slowest waves most.", "Cahill's model gives 0.90 W/(m K) at 300 K for the conductivity that its lattice would have as a glass, which is roughly the least that it could have.", "In SCAN it is a metal, whose electrons carry and scatter heat, so Slack's estimate is left out."]}, "run_times": {"this_calculation": ["The learned potential PET-OMat, finite-difference Hessian to precondition DFT's relaxation, 2 runs (1 atom): 1 s each on 4 vCPUs (Intel Xeon).", "VASP, SCAN relaxation in a fixed cell for the elastic constants, 2 runs (1 atom, 29×29×29 k-mesh, 1 step): 94 s each on 16 vCPUs.", "Together these used 50 vCPU-minutes."]}}